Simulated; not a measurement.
{"formula": "Zr2ON2", "space_group": "P1", "property": "Bader charges", "method": {"name": "r²SCAN, with Bader's analysis of the density", "program": "our DFT code", "known_error": "In our tests on over 100 crystals, our DFT code's and VASP's mean charges of an element differed by 0.01 e in the median, and by about 0.3 e at most, in perchlorates, where our DFT code's match a calculation with all the electrons."}, "notes": ["Sites are numbered by element in the order of the structure's list, and are given only where an element's atoms differ by 0.05 e or more.", "A Bader charge is not an oxidation state: in a salt it's usually smaller, and in an alloy it also counts how the atoms share the space.", "Our own script averages the atoms' charges, and gives any maximum of the density on a bond between two like atoms of a non-metal or metalloid to those atoms.", "The remaining notes are on the crystal's structure and ground state.", "The gap in r²SCAN is typically 20 to 30% too narrow, by our tests."], "structure": {"cell": {"a": 8.772, "b": 8.78, "c": 8.795, "alpha": 109.42, "beta": 109.53, "gamma": 109.35}, "sites": [["Zr", "1a", 0, 0, 0], ["Zr", "1a", 0.0042, 0.5055, 0.5026], ["Zr", "1a", 0.0337, 0.2443, 0.7178], ["Zr", "1a", 0.2164, 0.4658, 0.1888], ["Zr", "1a", 0.2394, 0.7137, 0.9701], ["Zr", "1a", 0.2614, 0.2131, 0.4712], ["Zr", "1a", 0.2808, 0.9662, 0.749], ["Zr", "1a", 0.4579, 0.1789, 0.2202], ["Zr", "1a", 0.4992, 0.9272, 0.4409], ["Zr", "1a", 0.5104, 0.4319, 0.9378], ["Zr", "1a", 0.5431, 0.7546, 0.7203], ["Zr", "1a", 0.7271, 0.4648, 0.6903], ["Zr", "1a", 0.7517, 0.7252, 0.4729], ["Zr", "1a", 0.7587, 0.2104, 0.9663], ["Zr", "1a", 0.7832, 0.9581, 0.2515], ["Zr", "1a", 0.9661, 0.6713, 0.2194], ["O", "1a", 0.015, 0.2465, 0.455], ["O", "1a", 0.028, 0.9476, 0.2411], ["O", "1a", 0.2872, 0.6937, 0.7294], ["O", "1a", 0.3, 0.4916, 0.9825], ["O", "1a", 0.4716, 0.4862, 0.7069], ["O", "1a", 0.5241, 0.9503, 0.1949], ["O", "1a", 0.5287, 0.2354, 0.0238], ["O", "1a", 0.7195, 0.4368, 0.4163], ["N", "1a", 0.0256, 0.7551, 0.5053], ["N", "1a", 0.2142, 0.9422, 0.9595], ["N", "1a", 0.2153, 0.7276, 0.2033], ["N", "1a", 0.2446, 0.1753, 0.7013], ["N", "1a", 0.2635, 0.2572, 0.2442], ["N", "1a", 0.4802, 0.6689, 0.4368], ["N", "1a", 0.4921, 0.1845, 0.4798], ["N", "1a", 0.509, 0.9854, 0.6994], ["N", "1a", 0.7042, 0.6831, 0.195], ["N", "1a", 0.7424, 0.9764, 0.0065], ["N", "1a", 0.757, 0.4505, 0.9329], ["N", "1a", 0.785, 0.9887, 0.5124], ["N", "1a", 0.7959, 0.7419, 0.741], ["N", "1a", 0.981, 0.2027, 0.9234], ["N", "1a", 0.983, 0.4754, 0.7383], ["N", "1a", 0.9909, 0.4392, 0.2427]], "relaxed_in": "r²SCAN", "starting_structure": "a calculated one from the Materials Project"}, "values": {"mean_charges_e": {"Zr": 2.46, "O": -1.41, "N": -1.76}, "charges_of_unlike_sites_e": {"Zr1": 2.43, "Zr2": 2.51, "Zr3": 2.46, "Zr4": 2.44, "Zr5": 2.5, "Zr6": 2.51, "Zr7": 2.43, "Zr8": 2.48, "Zr9": 2.43, "Zr10": 2.51, "Zr11": 2.45, "Zr12": 2.43, "Zr13": 2.44, "Zr14": 2.44, "Zr15": 2.5, "Zr16": 2.42}, "mean_basin_volumes_Å3": {"Zr": 10.9, "O": 13.5, "N": 15.0}}, "ground_state": {"method": "r²SCAN", "program": "our DFT code", "energy_above_hull_meV_per_atom": 0, "magnetic_order": "none"}, "run_times": {"this_property": ["Our DFT code, r²SCAN single point with Bader charges (40 atoms, 96 k-points): 83 s on 16 vCPUs (AMD EPYC)."]}}